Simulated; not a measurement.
{"formula": "La2Pt5Si", "space_group": "Imm2", "property": "relaxed structure and formation energy", "method": {"name": "r²SCAN", "program": "our DFT code", "known_error": "On alloys and other crystals with few anions or none in our tests, it missed measured formation enthalpies by 0.05 eV per atom and volumes by 1.5% on average. Its competing phases and elements may have used any of our builds. Put on one zero, their energies agreed within 0.13 meV per atom in nine of ten, but about one magnetic run in fifty ended in another state."}, "notes": ["A learned potential took the relaxation's first steps, and DFT finished it. No distortion of lower symmetry was looked for, except any that an order of spins or orbitals brings, so the crystal may be unstable against one.", "The values with spin–orbit coupling rest on a further run, with no atom moved. All the others leave it out. In our tests on six compounds, our DFT code and VASP differed by 0.01 eV per atom on average in the coupling's effect on the formation energy.", "The hull is built from a list of measured and predicted phases of these elements, in the same method. Most of those were relaxed by a learned potential and then loosely by DFT, which in a few left the potential's cell as it was.", "In our tests the cohesive energies of 22 transition metals missed by 0.4 eV per atom on average, and a compound carries its elements' errors in proportion.", "The states at the Fermi level are averaged over about 0.1 eV.", "A label such as La1 counts that element's sites, in the structure's order.", "The formation energy is relative to double hcp La, fcc Pt and diamond Si.", "Our list of phases has no other structure of this formula, so none was compared."], "structure": {"cell": {"a": 5.674, "b": 6.476, "c": 9.298}, "sites": [["La", "2a", 0, 0, 0], ["La", "2a", 0, 0, 0.4654], ["Pt", "2b", 0, 0.5, 0.0368], ["Pt", "8e", 0.2453, 0.2808, 0.2382], ["Si", "2b", 0, 0.5, 0.785]], "relaxed_in": "r²SCAN", "before_relaxation": {"source": "a calculated one from the Alexandria database", "space_group": "Imm2", "cell": {"a": 5.718, "b": 6.501, "c": 9.311}, "sites": [["La", "2a", 0, 0, 0], ["La", "2a", 0, 0, 0.4664], ["Pt", "2b", 0, 0.5, 0.0351], ["Pt", "8e", 0.2446, 0.2805, 0.2385], ["Si", "2b", 0, 0.5, 0.7829]]}}, "values": {"formation_energy_eV_per_atom": -1.104, "energy_above_hull_meV_per_atom": 68, "cohesive_energy_eV_per_atom": 6.22, "band_gap_eV": 0.0, "states_at_fermi_level_per_eV_per_atom": 0.25, "unenhanced_sommerfeld_coefficient_mJ_per_K2_per_mol_of_atoms": 0.59, "density_g_per_cm3": 12.45, "volume_Å3_per_atom": 21.36, "magnetic_order": "none", "formation_energy_with_spin_orbit_eV_per_atom": -1.056, "band_gap_with_spin_orbit_eV": 0.0, "states_at_fermi_level_with_spin_orbit_per_eV_per_atom": 0.26, "dimensions_of_bonding": 3, "is_polar": true, "nearest_neighbours_Å": {"Pt–Si": 2.34, "La–Pt": 2.91}, "neighbours": {"La1": "10 Pt (4 at 3.17, 4 at 3.19 and 2 at 3.26 Å)", "La2": "10 Pt (2 at 2.91, 4 at 3.12 and 4 at 3.25 Å)", "Pt1": "1 Si at 2.34 Å, 4 Pt at 2.73 Å and 4 La (2 at 2.91 and 2 at 3.26 Å)", "Pt2": "1 Si at 2.36 Å, 4 Pt at 2.73 to 2.89 Å and 4 La at 3.12 to 3.25 Å", "Si": "5 Pt (1 at 2.34 and 4 at 2.36 Å) [distorted square pyramid]"}, "shortest_distances_of_other_pairs_Å": {"La–Si": 3.3}, "lowest_mixture_of_other_formulas": [{"formula": "LaPt3Si", "space_group": "P4mm", "share_of_atoms": 0.625, "formation_energy_eV_per_atom": -1.175, "structure_is_from": "the Materials Project"}, {"formula": "La7Pt16", "space_group": "I-42m", "share_of_atoms": 0.287, "formation_energy_eV_per_atom": -1.148, "structure_is_by_analogy": true}, {"formula": "La3Pt4", "space_group": "R-3", "share_of_atoms": 0.087, "formation_energy_eV_per_atom": -1.23, "structure_is_from": "the Materials Project"}], "energy_above_that_mixture_meV_per_atom": 68}, "notes_on_the_results": {"notes": ["No lower state came from starting with parallel spins.", "Its electrons could fill whole bands, but these overlap the next by at least 1.41 eV."]}, "run_times": {"relaxation_and_ground_state": ["The learned potential PET-MAD, first guess at the structure, which DFT may not use (8 atoms): 13 s on 4 vCPUs (Intel Xeon).", "Our DFT code, r²SCAN single point, 5 runs (8 atoms): from 7 s (192 k-points, light settings) to 46 s (576 k-points) on 4 vCPUs (AMD EPYC), summing to 2.1 min.", "Our DFT code, r²SCAN relaxation (8 atoms, 240 k-points, 5 steps): 11 s on 16 vCPUs (AMD EPYC).", "Our DFT code, r²SCAN single point with band energies (8 atoms, 288 k-points, bands at 225 k-points): 19 s on 16 vCPUs (AMD EPYC).", "Our DFT code, r²SCAN single point with density of states (8 atoms, 5×5×5 k-mesh, 10×10×10 k-mesh for the density of states): 14 s on 16 vCPUs (AMD EPYC).", "Our DFT code, r²SCAN+SOC single point with density of states (8 atoms, 5×5×5 k-mesh, 10×10×10 k-mesh for the density of states): 27 s on 16 vCPUs (AMD EPYC).", "Together these used 28 vCPU-minutes."]}}